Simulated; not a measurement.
{"material": "amorphous Si₉₄Al₆ oxynitride with 76% N", "family": "silicate glasses and oxynitrides", "design": {"base": "Si", "second": "Al", "second_percent": 6, "third": null, "third_percent": 0, "fourth": null, "fourth_percent": 0, "nitrogen": 76}, "nominal_atomic_percent": {"Al": 2.47, "N": 44.69, "O": 14.11, "Si": 38.72}, "method": "One cell of this glass, which learned potentials quenched from the melt and DFT then relaxed. One cell's values scatter about the glass's. Springs kept the hot anions from pairing. So fast a quench leaves more disorder than a real glass has, and the composition may really crystallise or unmix. VASP then calculated the cells in r²SCAN+rVV10 at one k-point, without spin. A cell counts as relaxed if no force is over 0.15 eV/Å. A learned potential proposes how the ions follow a strain or a field, and directions in which it slides are pinned. That can leave one cell's modulus a fifth too high. The moduli are Voigt's averages, an upper bound. Neighbours are counted within 1.32 times the cation's usual distance to its three nearest anions, and their means are over the cations. The mean bond length averages each kind of bond's median. The formation energy is from the elements' crystals and molecules, whose runs had their own cutoff and k-meshes, with no correction. The electrons' responses are plain r²SCAN's. The spectrum is of independent electrons on a finer mesh, with the empty bands raised by HSE06's shift. Tauc's line is fitted where α is 30,000 to 200,000 per cm, and no gap is given where it ends well below the cells' lowest transitions. The index is at 633 nm, from ε∞ in a finite field, with that spectrum's dispersion.", "check_against_measurements": {"summary": "Against measurements on dense films and bulk glasses of oxides and oxynitrides, this method's mean error, and its root-mean-square error in a change, were: density 1% low and 5% (45 cases); Young's modulus 18% low and 21% (29 cases); index 1% high and 3% (34 cases); dielectric constant κ 3% low and 37% (76 cases); Tauc gap 13% low and 23% (31 cases, and 1 with no value). Over amorphous materials of all sorts, they were 1% high and 2% for 50 bond lengths, and 1% high and 13% for 53 coordination numbers. No formation energy or thermal conductivity was compared.", "properties": {"density": {"bar": "met", "least_change_taken_as_resolved": "12%"}, "Young's modulus": {"bar": "missed, with an error in a change of 21% (23% among films), against a bar of 11% and 64% for predicting no change", "least_change_taken_as_resolved": "26%"}, "refractive index": {"bar": "missed, with an error in a change of 4.1% among films, against a bar of 3.5% and 19% for predicting no change", "least_change_taken_as_resolved": "7%"}, "dielectric constant κ": {"bar": "missed, with an error in a change of 37% (45% among films), against a bar of 15% and 90% for predicting no change", "least_change_taken_as_resolved": "45%"}, "Tauc gap": {"bar": "missed, with an error in a change of 23%, against a bar of 9% and 39% for predicting no change", "least_change_taken_as_resolved": "26%"}, "mean bond length": {"bar": "missed, with an error in a change of 2.7% among films, against a bar of 2% and 22% for predicting no change", "least_change_taken_as_resolved": "4%"}, "mean coordination number": {"bar": "missed, with an error in a change of 13% (15% among films), against a bar of 10% and 69% for predicting no change", "least_change_taken_as_resolved": "17%"}}}, "atoms_in_the_cell": {"Al": 2, "N": 46, "O": 14, "Si": 40}, "density_g_per_cm3": 2.975, "youngs_modulus_gpa": 237.931, "mean_coordination": 3.976, "mean_bond_length_angstrom": 1.726, "formation_energy_ev_per_atom": -1.453, "static_dielectric_constant": 7.691, "refractive_index": 1.94, "tauc_gap_ev": 5.145, "bulk_modulus_gpa": 162.704, "shear_modulus_gpa": 94.697, "electronic_dielectric_constant": 3.673, "hse06_gap_between_levels_at_gamma_ev": 4.624, "failures": [], "structure_from_the_learned_potential": {"cubic_cell_side_angstrom": 10.465, "positions_angstrom": {"Al": [[2.733, 6.136, 0.65], [8.557, 8.218, 2.233]], "N": [[2.682, 7.134, 4.976], [8.301, 1.499, 1.086], [0.878, 5.625, 7.045], [5.085, 3.355, 9.55], [6.511, 5.297, 6.945], [7.149, 4.084, 0.933], [6.527, 0.992, 5.895], [0.01, 2.851, 7.554], [10.017, 0.399, 3.217], [2.122, 6.62, 9.361], [8.795, 5.05, 8.36], [2.257, 8.635, 7.308], [1.128, 1.175, 5.285], [3.759, 5.072, 7.472], [5.916, 8.416, 0.696], [2.593, 9.496, 4.591], [4.295, 1.955, 7.761], [7.593, 4.789, 3.9], [7.489, 9.766, 2.62], [9.318, 4.237, 2.175], [3.209, 4.503, 3.679], [4.957, 9.991, 6.737], [4.31, 5.176, 1.08], [3.856, 1.63, 4.996], [7.623, 7.504, 9.007], [7.712, 6.729, 1.481], [6.144, 0.53, 9.777], [10.342, 3.366, 10.375], [1.362, 9.309, 9.9], [9.266, 6.432, 6.014], [4.701, 10.224, 1.648], [3.505, 1.232, 10.454], [5.108, 8.501, 3.737], [4.925, 7.636, 6.869], [10.456, 8.915, 5.446], [10.134, 7.834, 8.356], [3.893, 9.471, 9.215], [2.266, 3.807, 8.935], [8.103, 2.12, 3.825], [7.303, 8.512, 5.572], [2.416, 0.845, 2.712], [6.082, 5.847, 9.658], [8.163, 2.433, 9.217], [4.61, 2.569, 2.193], [10.142, 3.753, 5.026], [5.35, 6.14, 4.939]], "O": [[0.463, 0.704, 0.821], [9.936, 8.593, 1.248], [8.005, 3.062, 6.487], [2.826, 7.116, 2.524], [0.897, 2.801, 2.365], [9.081, 0.683, 5.82], [1.483, 1.203, 8.874], [8.984, 10.003, 9.782], [9.021, 7.507, 3.687], [1.48, 5.186, 1.417], [2.251, 3.485, 5.873], [0.741, 5.813, 4.033], [5.247, 3.66, 5.315], [7.837, 9.822, 7.713]], "Si": [[8.664, 8.744, 8.617], [0.919, 2.75, 9.033], [8.97, 7.905, 5.207], [7.802, 0.943, 9.984], [3.998, 8.873, 7.58], [3.416, 8.216, 3.798], [8.349, 0.797, 2.667], [1.709, 8.462, 5.674], [4.893, 1.683, 9.417], [8.915, 3.641, 3.787], [7.912, 1.767, 5.489], [9.837, 6.258, 7.642], [6.822, 7.145, 0.062], [10.445, 9.728, 0.295], [8.837, 3.331, 7.887], [3.883, 3.564, 8.32], [1.387, 8.067, 8.731], [2.318, 5.993, 3.768], [8.56, 3.103, 0.397], [3.809, 1.198, 1.721], [6.71, 9.868, 6.512], [0.761, 2.732, 5.965], [5.764, 7.772, 5.204], [6.436, 4.87, 5.183], [2.506, 0.118, 9.586], [0.068, 5.392, 5.454], [5.09, 9.742, 0.007], [0.807, 1.181, 2.329], [0.389, 4.013, 1.412], [5.652, 4.522, 0.137], [2.179, 5.362, 8.158], [2.57, 0.709, 4.419], [5.884, 9.228, 2.341], [7.235, 5.855, 8.375], [3.65, 3.356, 4.952], [4.934, 5.983, 6.695], [4.865, 1.18, 6.328], [7.813, 5.172, 2.124], [3.988, 4.04, 2.256], [10.293, 0.105, 4.914]]}}, "structure_relaxed_by_dft": {"cubic_cell_side_angstrom": 10.452, "positions_angstrom": {"Al": [[2.735, 6.144, 0.662], [8.551, 8.203, 2.232]], "N": [[2.668, 7.12, 4.96], [8.287, 1.491, 1.08], [0.885, 5.622, 7.042], [5.08, 3.348, 9.535], [6.508, 5.275, 6.948], [7.145, 4.083, 0.93], [6.517, 1.001, 5.889], [0.003, 2.847, 7.545], [10.004, 0.389, 3.213], [2.123, 6.614, 9.364], [8.787, 5.044, 8.359], [2.252, 8.625, 7.301], [1.125, 1.168, 5.284], [3.755, 5.062, 7.465], [5.9, 8.402, 0.694], [2.586, 9.483, 4.583], [4.291, 1.948, 7.745], [7.59, 4.777, 3.903], [7.48, 9.745, 2.616], [9.314, 4.252, 2.182], [3.209, 4.499, 3.676], [4.95, 9.976, 6.717], [4.313, 5.182, 1.078], [3.855, 1.626, 4.978], [7.609, 7.501, 8.993], [7.693, 6.724, 1.481], [6.137, 0.522, 9.756], [10.326, 3.364, 10.363], [1.364, 9.304, 9.889], [9.258, 6.424, 6.016], [4.702, 10.22, 1.643], [3.498, 1.233, 10.44], [5.097, 8.488, 3.733], [4.917, 7.627, 6.863], [10.44, 8.903, 5.445], [10.125, 7.828, 8.351], [3.884, 9.465, 9.201], [2.26, 3.796, 8.924], [8.089, 2.119, 3.808], [7.295, 8.511, 5.562], [2.414, 0.842, 2.706], [6.078, 5.835, 9.645], [8.152, 2.428, 9.198], [4.608, 2.575, 2.184], [10.138, 3.742, 5.021], [5.357, 6.132, 4.944]], "O": [[0.459, 0.713, 0.81], [9.922, 8.582, 1.243], [7.993, 3.075, 6.464], [2.813, 7.112, 2.505], [0.88, 2.794, 2.371], [9.057, 0.685, 5.803], [1.488, 1.202, 8.834], [8.977, 9.993, 9.769], [9.003, 7.485, 3.685], [1.5, 5.167, 1.432], [2.255, 3.472, 5.873], [0.724, 5.81, 4.023], [5.245, 3.647, 5.313], [7.827, 9.819, 7.71]], "Si": [[8.658, 8.735, 8.604], [0.909, 2.745, 9.022], [8.959, 7.891, 5.205], [7.789, 0.942, 9.967], [3.989, 8.862, 7.568], [3.403, 8.204, 3.79], [8.338, 0.791, 2.661], [1.703, 8.448, 5.667], [4.891, 1.677, 9.4], [8.913, 3.636, 3.784], [7.894, 1.776, 5.47], [9.829, 6.247, 7.645], [6.811, 7.134, 0.059], [10.436, 9.719, 0.293], [8.821, 3.331, 7.875], [3.876, 3.553, 8.307], [1.391, 8.056, 8.725], [2.301, 5.979, 3.754], [8.549, 3.1, 0.392], [3.802, 1.205, 1.719], [6.709, 9.864, 6.499], [0.762, 2.723, 5.963], [5.753, 7.767, 5.201], [6.437, 4.857, 5.19], [2.499, 0.126, 9.568], [0.07, 5.381, 5.454], [5.082, 9.729, 0.003], [0.805, 1.173, 2.326], [0.387, 4.008, 1.411], [5.647, 4.511, 0.139], [2.178, 5.355, 8.161], [2.563, 0.705, 4.412], [5.871, 9.214, 2.338], [7.229, 5.843, 8.37], [3.648, 3.35, 4.941], [4.935, 5.974, 6.702], [4.855, 1.178, 6.312], [7.805, 5.169, 2.127], [3.988, 4.044, 2.251], [10.279, 0.101, 4.911]]}}, "run_times": ["melt and quench on the learned potential PET-MAD-S 1.6 (with VASP's single points, to correct its pressure), 6 runs (97 to 102 atoms): 5,215 to 6,561 s each on 4 vCPUs (AMD EPYC).", "r²SCAN+rVV10 relaxation in VASP, 6 runs (97 to 102 atoms): 167 to 459 s each on 16 vCPUs (AMD EPYC, Intel Xeon).", "r²SCAN response to a field in VASP, 4 runs (97 to 102 atoms): 626 to 934 s each on 16 vCPUs (AMD EPYC).", "r²SCAN+rVV10 force constants in VASP, 4 runs (97 to 102 atoms): 325 to 618 s each on 16 vCPUs (AMD EPYC, Intel Xeon).", "r²SCAN+rVV10 elastic constants in VASP, 6 runs (97 to 102 atoms): 709 to 820 s each on 16 vCPUs (AMD EPYC, Intel Xeon).", "HSE06 levels in VASP, 4 runs (97 to 102 atoms): 79 to 113 s each on 16 vCPUs (AMD EPYC).", "r²SCAN optical spectrum in VASP, 4 runs (97 to 102 atoms): 304 to 622 s each on 16 vCPUs (AMD EPYC, Intel Xeon)."]}